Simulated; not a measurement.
{"formula": "Na5Nd4Ge4O16F", "space_group": "I-4", "property": "Raman spectrum", "method": {"name": "harmonic modes at Γ, from force constants, Born charges and Raman tensors by perturbation theory in r²SCAN, with Placzek's formula for a powder's areas at 532 nm and 300 K, off resonance", "program": "Our DFT code, with our own scripts for the modes, their symmetries and their areas", "known_error": "In our tests on 40 insulators, half of 110 measured Raman lines were met within 1.4%, and nine in ten within 7%; the line of largest area was the one that is measured strongest in 8 of 10 crystals (whose spectra we took from memory), and no efficiency was set against a measured one."}, "notes": ["Strongest means of largest area. Widths aren't calculated, and a narrow line may stand taller.", "Only a few kinds of bond are examined in naming a mode's motion, so it may also stretch others.", "Our tests of these vibrations against measurement had no crystal with a partly filled 4f shell in the core.", "Stability away from Γ wasn't calculated.", "The remaining notes are on the crystal's structure and ground state.", "Nd is calculated as trivalent, with its 4f electrons held in the core, so their moment and levels are left out. Its PAW file is pslibrary's, regenerated with an added f projector that was set by agreement with VASP.", "The gap in r²SCAN is usually too narrow, but the 4f levels that are left out, above all Pr's and Tb's, can really lie inside a wide gap, and make the real one narrower still."], "values": {"lines_allowed_by_symmetry": 65, "strongest_line_cm-1": 800, "strongest_line_percent_of_area": 17, "strongest_line_efficiency_1e-9_per_cm_per_sr": 49, "total_efficiency_1e-9_per_cm_per_sr": 280, "lines": [{"frequency_cm-1": 51, "symmetry": "B", "area_percent_of_strongest": 7, "kinetic_energy_and_motion": "Na 55%, O 16%"}, {"frequency_cm-1": 77, "symmetry": "E", "area_percent_of_strongest": 12, "kinetic_energy_and_motion": "Nd 50%, O 31%"}, {"frequency_cm-1": 93, "symmetry": "A", "area_percent_of_strongest": 2, "kinetic_energy_and_motion": "Nd 54%, Ge 25%, O 17%"}, {"frequency_cm-1": 102, "symmetry": "B", "area_percent_of_strongest": "<1", "kinetic_energy_and_motion": "Nd 44%, Na 32%"}, {"frequency_cm-1": 105, "symmetry": "E", "area_percent_of_strongest": "<1", "kinetic_energy_and_motion": "Na 38%, Ge 23%, Nd 22%"}, {"frequency_cm-1": 107, "symmetry": "B", "area_percent_of_strongest": 2, "kinetic_energy_and_motion": "Na 75%"}, {"frequency_cm-1": 108, "symmetry": "A", "area_percent_of_strongest": 2, "kinetic_energy_and_motion": "Nd 82%, O 16%"}, {"frequency_cm-1": 122, "symmetry": "A", "area_percent_of_strongest": 3, "kinetic_energy_and_motion": "O 69%, Nd 20%"}, {"frequency_cm-1": 126, "symmetry": "E", "area_percent_of_strongest": 2, "kinetic_energy_and_motion": "Na 78%"}, {"frequency_cm-1": 133, "symmetry": "B", "area_percent_of_strongest": 5, "kinetic_energy_and_motion": "Na 47%, Nd 30%"}, {"frequency_cm-1": 137, "symmetry": "E", "area_percent_of_strongest": 5, "kinetic_energy_and_motion": "Na 45%, O 29%, Nd 21%"}, {"frequency_cm-1": 138, "symmetry": "A", "area_percent_of_strongest": 3, "kinetic_energy_and_motion": "Nd 34%, O 27%, Ge 21%"}, {"frequency_cm-1": 144, "symmetry": "E", "area_percent_of_strongest": 2, "kinetic_energy_and_motion": "Na 56%"}, {"frequency_cm-1": 146, "symmetry": "A", "area_percent_of_strongest": 16, "kinetic_energy_and_motion": "Na 79%"}, {"frequency_cm-1": 150, "symmetry": "B", "area_percent_of_strongest": 4, "kinetic_energy_and_motion": "O 44%, Na 23%, F 21%"}, {"frequency_cm-1": 154, "symmetry": "B", "area_percent_of_strongest": 3, "kinetic_energy_and_motion": "Na 32%, O 27%, Nd 24%"}, {"frequency_cm-1": 160, "symmetry": "A", "area_percent_of_strongest": "<1", "kinetic_energy_and_motion": "Na 76%"}, {"frequency_cm-1": 165, "symmetry": "A", "area_percent_of_strongest": "<1", "kinetic_energy_and_motion": "O 36%, Ge 26%, Nd 23%"}, {"frequency_cm-1": 165, "symmetry": "B", "area_percent_of_strongest": 5, "kinetic_energy_and_motion": "O 43%, Ge 42%"}, {"frequency_cm-1": 171, "symmetry": "E", "area_percent_of_strongest": 2, "kinetic_energy_and_motion": "Na 36%, Nd 33%, O 26%"}, {"frequency_cm-1": 173, "symmetry": "A", "area_percent_of_strongest": 6, "kinetic_energy_and_motion": "Ge 42%, O 37%; shifts GeO₄ groups"}, {"frequency_cm-1": 174, "symmetry": "E", "area_percent_of_strongest": "<1", "kinetic_energy_and_motion": "Nd 31%, O 28%, Ge 18%"}, {"frequency_cm-1": 185, "symmetry": "E", "area_percent_of_strongest": "<1", "kinetic_energy_and_motion": "Na 40%, O 34%, Ge 18%"}, {"frequency_cm-1": 190, "symmetry": "E", "area_percent_of_strongest": 3, "kinetic_energy_and_motion": "Na 54%, O 27%"}, {"frequency_cm-1": 193, "symmetry": "B", "area_percent_of_strongest": 1, "kinetic_energy_and_motion": "O 49%, Na 29%"}, {"frequency_cm-1": 195, "symmetry": "B", "area_percent_of_strongest": "<1", "kinetic_energy_and_motion": "Na 43%, O 32%, Nd 18%"}, {"frequency_cm-1": 198, "symmetry": "A", "area_percent_of_strongest": 5, "kinetic_energy_and_motion": "Na 47%, O 31%"}, {"frequency_cm-1": 206, "symmetry": "E", "area_percent_of_strongest": 5, "kinetic_energy_and_motion": "Nd 35%, O 31%, Ge 18%"}, {"frequency_cm-1": 210, "symmetry": "B", "area_percent_of_strongest": "<1", "kinetic_energy_and_motion": "Nd 41%, O 28%, Na 23%"}, {"frequency_cm-1": 214, "symmetry": "A", "area_percent_of_strongest": 3, "kinetic_energy_and_motion": "O 68%; turns GeO₄ groups"}, {"frequency_cm-1": 217, "symmetry": "A", "area_percent_of_strongest": 1, "kinetic_energy_and_motion": "Na 26%, O 26%, Ge 24%"}, {"frequency_cm-1": 238, "symmetry": "B", "area_percent_of_strongest": 1, "kinetic_energy_and_motion": "O 39%, Nd 29%, Ge 17%"}, {"frequency_cm-1": 244, "symmetry": "E", "area_percent_of_strongest": 10, "kinetic_energy_and_motion": "O 64%, Ge 18%; stretches Nd–O"}, {"frequency_cm-1": 246, "symmetry": "B", "area_percent_of_strongest": 2, "kinetic_energy_and_motion": "F 45%, O 31%"}, {"frequency_cm-1": 265, "symmetry": "B", "area_percent_of_strongest": 10, "kinetic_energy_and_motion": "O 74%, Ge 22%; turns GeO₄ groups"}, {"frequency_cm-1": 266, "symmetry": "E", "area_percent_of_strongest": 23, "kinetic_energy_and_motion": "O 69%"}, {"frequency_cm-1": 278, "symmetry": "E", "area_percent_of_strongest": 1, "kinetic_energy_and_motion": "F 60%, O 32%"}, {"frequency_cm-1": 282, "symmetry": "A", "area_percent_of_strongest": 9, "kinetic_energy_and_motion": "O 76%; turns GeO₄ groups"}, {"frequency_cm-1": 320, "symmetry": "B", "area_percent_of_strongest": 6, "kinetic_energy_and_motion": "O 76%, Ge 19%; bends GeO₄ groups"}, {"frequency_cm-1": 327, "symmetry": "A", "area_percent_of_strongest": 10, "kinetic_energy_and_motion": "O 96%; bends GeO₄ groups"}, {"frequency_cm-1": 330, "symmetry": "B", "area_percent_of_strongest": 11, "kinetic_energy_and_motion": "O 81%; bends GeO₄ groups"}, {"frequency_cm-1": 331, "symmetry": "E", "area_percent_of_strongest": 47, "kinetic_energy_and_motion": "O 88%; bends GeO₄ groups"}, {"frequency_cm-1": 347, "symmetry": "E", "area_percent_of_strongest": 6, "kinetic_energy_and_motion": "O 85%; bends GeO₄ groups"}, {"frequency_cm-1": 350, "symmetry": "A", "area_percent_of_strongest": 5, "kinetic_energy_and_motion": "O 77%, Ge 19%; bends GeO₄ groups"}, {"frequency_cm-1": 358, "symmetry": "B", "area_percent_of_strongest": 5, "kinetic_energy_and_motion": "O 79%, Ge 18%; bends GeO₄ groups"}, {"frequency_cm-1": 364, "symmetry": "E", "area_percent_of_strongest": 5, "kinetic_energy_and_motion": "O 78%, Ge 19%; bends GeO₄ groups"}, {"frequency_cm-1": 365, "symmetry": "A", "area_percent_of_strongest": 7, "kinetic_energy_and_motion": "O 84%; bends GeO₄ groups"}, {"frequency_cm-1": 389, "symmetry": "B", "area_percent_of_strongest": 11, "kinetic_energy_and_motion": "O 85%; bends GeO₄ groups"}, {"frequency_cm-1": 399, "symmetry": "A", "area_percent_of_strongest": 6, "kinetic_energy_and_motion": "O 88%; bends GeO₄ groups"}, {"frequency_cm-1": 412, "symmetry": "E", "area_percent_of_strongest": 14, "kinetic_energy_and_motion": "O 83%, Ge 15%; bends GeO₄ groups"}, {"frequency_cm-1": 414, "symmetry": "A", "area_percent_of_strongest": 17, "kinetic_energy_and_motion": "O 83%, Ge 15%; bends GeO₄ groups"}, {"frequency_cm-1": 473, "symmetry": "B", "area_percent_of_strongest": "<1", "kinetic_energy_and_motion": "O 94%; bends GeO₄ groups"}, {"frequency_cm-1": 484, "symmetry": "E", "area_percent_of_strongest": 1, "kinetic_energy_and_motion": "O 92%; bends GeO₄ groups"}, {"frequency_cm-1": 683, "symmetry": "A", "area_percent_of_strongest": 39, "kinetic_energy_and_motion": "O 84%, Ge 16%; stretches Ge–O antisymmetrically"}, {"frequency_cm-1": 694, "symmetry": "B", "area_percent_of_strongest": 2, "kinetic_energy_and_motion": "O 83%, Ge 17%; stretches Ge–O antisymmetrically"}, {"frequency_cm-1": 699, "symmetry": "E", "area_percent_of_strongest": 8, "kinetic_energy_and_motion": "O 84%, Ge 15%; stretches Ge–O antisymmetrically"}, {"frequency_cm-1": 739, "symmetry": "B", "area_percent_of_strongest": 9, "kinetic_energy_and_motion": "O 85%; stretches Ge–O antisymmetrically"}, {"frequency_cm-1": 739, "symmetry": "A", "area_percent_of_strongest": 7, "kinetic_energy_and_motion": "O 84%, Ge 16%; stretches Ge–O antisymmetrically"}, {"frequency_cm-1": 739, "symmetry": "E", "area_percent_of_strongest": 33, "kinetic_energy_and_motion": "O 84%, Ge 16%; stretches Ge–O antisymmetrically"}, {"frequency_cm-1": 748, "symmetry": "B", "area_percent_of_strongest": 2, "kinetic_energy_and_motion": "O 84%, Ge 16%; stretches Ge–O antisymmetrically"}, {"frequency_cm-1": 750, "symmetry": "E", "area_percent_of_strongest": 11, "kinetic_energy_and_motion": "O 84%, Ge 16%; stretches Ge–O antisymmetrically"}, {"frequency_cm-1": 760, "symmetry": "A", "area_percent_of_strongest": 56, "kinetic_energy_and_motion": "O 85%; stretches Ge–O"}, {"frequency_cm-1": 799, "symmetry": "E", "area_percent_of_strongest": 1, "kinetic_energy_and_motion": "O 96%; stretches Ge–O"}, {"frequency_cm-1": 800, "symmetry": "A", "area_percent_of_strongest": 100, "kinetic_energy_and_motion": "O 94%; stretches Ge–O"}, {"frequency_cm-1": 810, "symmetry": "B", "area_percent_of_strongest": 9, "kinetic_energy_and_motion": "O 94%; stretches Ge–O"}], "optical_modes_by_where_symmetry_allows_them": {"Raman": "21A", "Raman and infrared": "22B + 22E"}, "mean_electronic_permittivity": 3.19}, "structure": {"cell": {"a": 12.043, "c": 5.692}, "sites": [["Na", "2a", 0, 0, 0], ["Na", "8g", 0.0873, 0.3953, 0.4749], ["Nd", "8g", 0.1156, 0.8182, 0.4741], ["Ge", "8g", 0.1026, 0.2479, 0.9894], ["O", "8g", 0.0345, 0.2167, 0.7249], ["O", "8g", 0.0463, 0.1731, 0.2234], ["O", "8g", 0.1071, 0.3912, 0.0412], ["O", "8g", 0.2044, 0.7603, 0.078], ["F", "2b", 0, 0, 0.5]], "relaxed_in": "r²SCAN", "starting_structure": "a calculated one from the Materials Project"}, "ground_state": {"method": "r²SCAN", "program": "our DFT code", "energy_above_hull_meV_per_atom": 4, "magnetic_order_without_4f_moments": "none"}, "notes_on_the_results": {"notes": ["In the vibration at 800 cm⁻¹, with the largest move of an atom taken as 0.1 Å, the first-order changes of length include −0.01 to +0.11 Å for Ge–O (1.74 to 1.77 Å long, and changing most at 1.75), −0.09 to 0.00 Å for Nd–O (2.34 to 2.59 Å long, and changing most at 2.34) and −0.02 to +0.01 Å for Na–O (2.36 to 2.66 Å long, and changing most at 2.42).", "For the three strongest lines, the sites with at least 15% of the kinetic energy are: O1 (47%) and O2 (44%) in the A line at 800 cm⁻¹; O3 (68%) in the A line at 760 cm⁻¹; O2 (44%), O1 (21%) and O3 (21%) in the E line at 331 cm⁻¹. An element's sites are numbered in the structure's order.", "Polar modes are given at their transverse frequencies, with only the Raman area that is scattered within about 15 cm⁻¹ of those. Their longitudinal and oblique waves scatter at other frequencies, up to 838 cm⁻¹, and are left out of the lines, the total and the shares."]}, "run_times": {"this_property": ["Our DFT code, r²SCAN DFPT Γ-point phonons, permittivity and Born charges with their ground state (30 atoms, 24 k-points, 24-point k-mesh for the field's response in a reduced basis): 31 min on 16 vCPUs (Intel Xeon).", "Our DFT code, r²SCAN DFPT Raman tensors and χ⁽²⁾ with their ground state (30 atoms, 3×3×3 k-mesh, 4×4×4 k-mesh for the field's response in a reduced basis): 33 min on 16 vCPUs (Intel Xeon).", "Together these used 17 vCPU-hours."]}}